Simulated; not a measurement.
{"formula": "CaFeB4", "space_group": "Pbam", "property": "orbital make-up of the electronic states", "method": {"name": "r²SCAN, with Löwdin's projections of the states", "program": "our DFT code", "known_error": "In our tests on 61 crystals, our DFT code and VASP agreed within 0.05 eV on a centre and 1 point on a share nine times in ten, but another choice of orbitals often changes a share by 10 to 60% of itself, and typically moves a centre by 0.1 eV, or by 0.3 for an early metal's d and 0.7 for a metal's p."}, "notes": ["Our DFT code projects the states on free atoms' orbitals, made orthogonal by Löwdin's method, and our own script averages over energy, so counts and shares are approximate.", "A shell's centre is the mean energy of the middle 80% of its filled states, over all its element's atoms, and its marks are the means around their 10% and 90% points. Its count includes its share of the bonds, so a formally empty shell has one too.", "Energies are from the Fermi level, and states are counted down to −12 eV, or −17 for B 2p. A shell may have gaps between its marks, so its centre is a mean and needn't be a level. Weight in a distant band can pull a mark far out, and the centre too.", "Densities of states are of both spins, and are converged to about 5%, except beside narrow peaks and in dips. Those at the Fermi level are averaged over about 0.1 eV, so beside a steep edge they take in its tail.", "The rest of the states lies in shells that aren't named, such as most elements' outer s, or in no orbital, as between the atoms. Most metals' empty p shells aren't projected on, so their neighbours' counts and shares take in part of that weight.", "The empty d shell of Ca is projected on for the shares, and not for the counts.", "The d shell of Ca is wide enough to take in part of the neighbours' states, so its weight at the Fermi level can be too high.", "The remaining notes are on the crystal's structure and ground state.", "r²SCAN puts the magnetic metals Cr, Fe and Co too low in energy beside many of their compounds, so one that has been made can seem unstable, most of all where that element is among its competing phases.", "r²SCAN can give a metal moments that are too large, or that the real one lacks, and can choose the wrong order."], "structure": {"cell": {"a": 5.922, "b": 11.459, "c": 3.329}, "sites": [["Ca", "4g", 0.1258, 0.1508, 0], ["Fe", "4g", 0.1255, 0.4178, 0], ["B", "4h", 0.0252, 0.6896, 0.5], ["B", "4h", 0.1122, 0.5464, 0.5], ["B", "4h", 0.1401, 0.9678, 0.5], ["B", "4h", 0.223, 0.8182, 0.5]], "relaxed_in": "r²SCAN", "starting_structure": "a calculated one from the Alexandria database"}, "values": {"filled_shells": {"Fe 3d": {"electrons_per_atom": 6.7, "centre_eV": -2.33, "lower_mark_eV": -5.0, "upper_mark_eV": -0.6}, "B 2p": {"electrons_per_atom": 2.7, "centre_eV": -3.95, "lower_mark_eV": -8.9, "upper_mark_eV": -1.3}}, "states_at_the_fermi_level_per_eV_per_atom": 0.019, "mean_states_per_eV_per_atom_in_ranges_from_the_fermi_level": {"−1.5 to 0 eV": 0.36, "−0.3 to 0 eV": 0.21, "0 to 0.3 eV": 0.033, "0 to 1.5 eV": 0.28}, "shares_at_the_fermi_level_percent": {"Fe 3d": 50, "B 2p": 41, "Ca 3d": 6, "the rest": 3}, "states_at_the_fermi_level_per_eV_per_atom_of_its_element": {"Ca 3d": 0.007, "Fe 3d": 0.057, "B 2p": 0.012}}, "ground_state": {"method": "r²SCAN", "program": "our DFT code", "energy_above_hull_meV_per_atom": 48, "magnetic_order": "antiferromagnetic"}, "notes_on_the_results": {"notes": ["Within 1.5 eV of the Fermi level the density of states, per eV and atom and averaged over about 0.1 eV, is highest (0.65) at the lower end of that range. Within 1.5 eV of the Fermi level it is lowest (0.013) at +0.05 eV."]}, "run_times": {"this_property": ["Our DFT code, r²SCAN single point with density of states, 2 runs (48 atoms, 108 k-points, 660-point k-mesh for the density of states, spin-polarised): 3.2 to 3.3 min each on 16 vCPUs (AMD EPYC).", "Of these, the runs added for the analysis of the shells (methods run: r²SCAN) used 53 vCPU-minutes.", "Of these, the runs added for the analysis of the Fermi level (methods run: r²SCAN) used 52 vCPU-minutes.", "A calculation may also rest on runs that weren't added for it."]}}